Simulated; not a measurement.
{"formula": "Sc4Co3Au", "space_group": "P4/mmm", "property": "magnetic ground state among collinear orders", "method": {"name": "r²SCAN", "program": "dft", "known_error": "On metals of V to Ni other than oxides and halides in our tests, it told rightly whether a magnet has a net moment or is an antiferromagnet in 82 of 96, made strong magnets' net moments 14% too large on average, and gave moments to 13 of 22 that have no magnetic order. Its competing phases and elements may have used any of our builds. Put on one zero, their energies agreed within 0.13 meV per atom in nine of ten, but about one magnetic run in fifty ended in another state."}, "notes": ["The moments are spins alone, and a site's is that within a sphere whose radius is about 0.4 of its atom's shortest bond.", "A label such as Co1 counts that element's sites, in the structure's order.", "The values with spin–orbit coupling rest on a further run, with no atom moved and the spins started along c. All the others leave it out.", "The polarisation is averaged over about 0.1 eV.", "Moments that are too large can reverse the polarisation's sign, as they do in iron.", "r²SCAN puts the magnetic metals Cr, Fe and Co too low in energy beside many of their compounds, so one that has been made can seem unstable, most of all where that element is among its competing phases.", "In our tests r²SCAN made most magnetic metals' net moments too large, a few by over half. A weak moment can be several times too large, and even a large one may not be real."], "caution": "Some of these results are doubtful; see the notes after them.", "values": {"magnetic_order": "ferromagnetic", "kind_of_order_is_decided_in_this_method": true, "net_moment_μB_per_formula_unit": 2.01, "magnetisation_T": 0.18, "site_moments_μB": {"Sc": -0.25, "Co1": 1.35, "Co2": 1.56, "Co3": 1.41}, "spin_polarisation_at_fermi_level_percent": 48, "with_spin_orbit": {"sizes_of_spin_moments_μB": {"Sc": 0.25, "Co": {"from": 1.35, "to": 1.55}}, "net_spin_moment_μB_per_formula_unit": 2.09}, "without_it_on_the_same_k_points": {"sizes_of_spin_moments_μB": {"Sc": 0.25, "Co": {"from": 1.35, "to": 1.55}}, "net_spin_moment_μB_per_formula_unit": 2.06}, "list_of_orders": [{"order": "parallel spins", "energy_meV_per_magnetic_atom": 0}, {"order": "spins opposed in none of the Co1–Co3 pairs at 3.21 Å and half of the Co1–Co2 pairs at 3.24 Å", "energy_meV_per_magnetic_atom": 51}, {"order": "spins opposed in none of the Co1–Co3 pairs at 3.21 Å and all of the Co1–Co2 pairs at 3.24 Å", "energy_meV_per_magnetic_atom": 53}, {"order": "spins opposed in all of the Co1–Co3 pairs at 3.21 Å and none of the Co1–Co2 pairs at 3.24 Å", "energy_meV_per_magnetic_atom": 103}]}, "structure": {"cell": {"a": 4.542, "c": 6.479}, "sites": [["Sc", "4i", 0, 0.5, 0.2369], ["Co", "1a", 0, 0, 0], ["Co", "1b", 0, 0, 0.5], ["Co", "1c", 0.5, 0.5, 0], ["Au", "1d", 0.5, 0.5, 0.5]], "relaxed_in": "r²SCAN", "starting_structure": "a calculated one from the Alexandria database"}, "ground_state": {"method": "r²SCAN", "program": "dft", "energy_above_hull_meV_per_atom": 6}, "notes_on_the_results": {"notes": ["By their coarse meshes of k-points, the list's energies can be several meV off.", "The opposed moments on Sc are too small to count in the order's name, and over 0.5 μB they would make it ferrimagnetic.", "This is the lowest state found from 14 collinear starts. The list's distances and energies, per Co, are from rougher runs with fewer k-points, on the structure relaxed from parallel spins. With the two compared states relaxed and with the full k-points, the best other state lies 51 meV per Co higher. The list leaves out further states, from +62 up."]}}